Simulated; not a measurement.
{"formula": "GeSi7", "space_group": "P-43m", "property": "elastic stiffness", "method": {"name": "r²SCAN, from the stresses under strains of about 1% with the atoms relaxed, at 0 K", "program": "dft", "known_error": "In our tests of r²SCAN on semiconductors and insulators without moments, the bulk modulus was typically 6% from the measured one (167 crystals), and the shear modulus 4%, mostly too high (57)."}, "notes": ["The constants are the independent ones, in Voigt's notation.", "The first three moduli are a polycrystal's, as Hill's means of Reuss's and Voigt's bounds, and they give the sound speeds and the Debye temperature. The hydrostatic bulk modulus is a single crystal's, in the limit of zero pressure. The minimum conductivity is Cahill's estimate of what vibrations alone would carry in the same solid fully disordered, at high temperature, and isn't the crystal's.", "An elastically stable crystal can still have unstable vibrations."], "values": {"bulk_modulus_GPa": 93.9, "shear_modulus_GPa": 67.3, "young_modulus_GPa": 163, "poisson_ratio": 0.21, "elastically_stable": true, "elastic_constants_GPa": {"C11": 163, "C12": 59.3, "C44": 80.2}, "density_g_per_cm3": 2.73, "hydrostatic_bulk_modulus_GPa": 93.9, "bulk_modulus_bounds_GPa": [93.9, 93.9], "shear_modulus_bounds_GPa": [65.8, 68.9], "universal_anisotropy_index": 0.24, "bulk_over_shear_modulus": 1.39, "young_moduli_along_x_y_z_GPa": [131, 131, 131], "linear_compressibilities_along_x_y_z_per_TPa": [3.55, 3.55, 3.55], "longitudinal_sound_speed_km_per_s": 8.2, "transverse_sound_speed_km_per_s": 4.96, "mean_sound_speed_km_per_s": 5.48, "debye_temperature_K": 597, "minimum_lattice_thermal_conductivity_W_per_m_K": 1.3}, "structure": {"cell": {"a": 5.469}, "sites": [["Ge", "1a", 0, 0, 0], ["Si", "3c", 0, 0.5, 0.5], ["Si", "4e", 0.2524, 0.2524, 0.2524]], "relaxed_in": "r²SCAN", "starting_structure": "a calculated one from the Materials Project"}, "ground_state": {"method": "r²SCAN", "program": "dft", "energy_above_hull_meV_per_atom": 4, "magnetic_order": "none"}, "notes_on_the_results": {"notes": ["The remaining notes are on the crystal's structure and ground state.", "At its size, the gap in r²SCAN is typically 20 to 40% too narrow, by our tests, and can be under half the real one."]}, "run_times": {"this_property": ["r²SCAN relaxation in a fixed cell for the elastic constants, 2 runs (8 atoms, 500 k-points, 3 steps): 16 to 17 s each on 16 vCPUs."]}}